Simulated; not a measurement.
{"formula": "RhIrAl2", "space_group": "Fm-3m", "property": "electron–phonon coupling and superconductivity", "method": {"name": "Harmonic phonons and their coupling to the electrons by linear response in PBEsol, with spin–orbit coupling, and then the isotropic Eliashberg equations, with an assumed μ* of 0.13, the conventional value (arXiv:cond-mat/9604124), which we take at the phonons' root mean square energy", "program": "dft", "known_error": "In our tests on 11 heavy superconductors it gave 0.4 to 3.4 times the measured transition temperatures, and typically 0.8 times."}, "notes": ["The mesh of phonons stands for a supercell 13 Å wide. The electrons' smearing of 0.4 eV, with which the phonons were calculated, can hide a weak charge-density wave. For the sums over the Fermi surface, the phonons and their coupling were interpolated onto a much denser mesh.", "A transition temperature of zero means that none was found down to 0.1 K.", "It's in PBEsol since we don't run r²SCAN's linear response with spin–orbit coupling."], "caution": "Some of these results are doubtful; see the notes after them.", "values": {"electron_phonon_coupling_lambda": 0.19, "lambda_by_the_element_that_moves": {"Rh": 0.06, "Ir": 0.08, "Al": 0.05}, "three_lowest_branches_share_of_lambda_percent": 49, "most_strongly_coupled_share_of_the_zone_that_gives_half_of_lambda_percent": 28, "superconducting_temperature_K": 0.0, "superconducting_temperature_at_other_mu_star_K": {"0.10": 0, "0.16": 0}, "superconducting_temperature_anisotropic_K": 0.0, "sommerfeld_coefficient_with_phonon_enhancement_mJ_per_K2_per_mol_of_formula_units": 4.3, "states_of_both_spins_at_fermi_level_per_eV_per_atom": 0.38, "plasma_energy_eV": 4.4, "root_mean_square_fermi_speed_1e6_m_per_s": 0.51, "coupling_weighted_logarithmic_mean_phonon_energy_meV": 18, "coupling_weighted_root_mean_square_phonon_energy_meV": 26, "lambda_times_mean_square_phonon_energy_meV2": 120, "phonon_energy_below_which_half_of_lambda_lies_meV": 19, "highest_phonon_energy_meV": 51}, "structure": {"cell": {"a": 5.973}, "sites": [["Rh", "4a", 0, 0, 0], ["Ir", "4b", 0.5, 0.5, 0.5], ["Al", "8c", 0.25, 0.25, 0.25]], "relaxed_in": "r²SCAN", "starting_structure": "a calculated one from the Materials Project"}, "ground_state": {"method": "r²SCAN", "program": "dft", "energy_above_hull_meV_per_atom": 0, "magnetic_order": "none"}, "notes_on_the_results": {"notes": ["The values aren't for the structure given, but for the one to which it relaxes again in PBEsol without spin–orbit coupling, where its volume is 0.5% smaller.", "The density of states is averaged over much less than 0.1 eV, and a mean over that range differs from it.", "With an eighth of the points on the mesh for the Fermi surface, λ comes out 2% higher. The density of states on the mesh for the Fermi surface is 7% above the converged one, so λ is probably about as much too high. The figure that is given for the states at the Fermi level is the converged one, and not the mesh's. There were 2 runs, in which the phonons' mesh, the k-points and the Fermi surface's mesh stood for supercells of the following widths. At 13, 38 and 101 Å, the Fermi surface wasn't well resolved, and λ was 0.19. The run at 13, 38 and 135 Å gave this result. The phonons' own mesh wasn't refined. The phonons were calculated directly at none of the wavevectors that would double the primitive cell, so an instability there could be missed."]}, "run_times": {"this_property": ["PBEsol single point (4 atoms, 6×6×6 k-mesh): 5 s on 4 vCPUs (Intel Xeon).", "PBEsol relaxation, 2 runs (4 atoms): 5 s (9×9×9 k-mesh, 4 steps) and 9 s (16×16×16 k-mesh, 5 steps) on 4 vCPUs (Intel Xeon).", "PBEsol+SOC DFPT electron–phonon coupling with its ground state, Boltzmann resistivity and Eliashberg equations, 2 runs (4 atoms, 9×9×9 k-mesh, 3×3×3 q-mesh): 12 min (32×32×32 fine k- and q-mesh) and 14 min (24×24×24 fine k- and q-mesh) on 60 vCPUs (AMD EPYC).", "Together these used 26 vCPU-hours."]}}